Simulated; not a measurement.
{"formula": "CePt2GeSi", "space_group": "P4/nmm", "property": "magnetic ground state among collinear orders", "method": {"name": "r²SCAN", "program": "dft", "known_error": "On compounds of Ce, Yb and the actinides in our tests, it told rightly whether a magnet has a net moment or is an antiferromagnet in 29 of 41, and gave moments to 30 of 43 that have no magnetic order. Its competing phases and elements may have used any of our builds. Put on one zero, their energies agreed within 0.13 meV per atom in nine of ten, but about one magnetic run in fifty ended in another state."}, "notes": ["The moments are spins alone, and a site's is that within a sphere whose radius is about 0.4 of its atom's shortest bond.", "The values with spin–orbit coupling rest on a further run, with no atom moved and the spins started along c. All the others leave it out. A small change in Ce's spin doesn't show that the coupling matters little.", "r²SCAN leaves the 4f electron of trivalent Ce at the Fermi level, which can make an insulator a metal. A partly filled 4f shell has several states in r²SCAN, and a calculation can end in one that is up to 0.1 eV per atom above the lowest.", "r²SCAN can give a metal moments that are too large, or that the real one lacks, and can choose the wrong order.", "The moment on Ce is the spin alone, without the orbital moment, which opposes the spin and is usually larger."], "caution": "Some of these results are doubtful; see the notes after them.", "values": {"magnetic_order": "antiferromagnetic", "kind_of_order_is_decided_in_this_method": true, "net_moment_μB_per_formula_unit": 0.0, "site_moments_μB": {"Ce": [0.91, -0.91]}, "with_spin_orbit": {"sizes_of_spin_moments_μB": {"Ce": 0.88}}, "without_it_on_the_same_k_points": {"sizes_of_spin_moments_μB": {"Ce": 0.9}}, "list_of_orders": [{"order": "the ground state's order (spins opposed in all of the Ce–Ce pairs at 4.34 Å, half at 5.72 Å and half at 5.85 Å)", "energy_meV_per_magnetic_atom": -9.3}, {"order": "spins opposed in half of the Ce–Ce pairs at 4.34 Å, half at 5.72 Å and half at 5.85 Å", "energy_meV_per_magnetic_atom": -7.6}, {"order": "spins opposed in none of the Ce–Ce pairs at 4.34 Å, all at 5.72 Å and all at 5.85 Å", "energy_meV_per_magnetic_atom": -4.2}, {"order": "spins opposed in none of the Ce–Ce pairs at 4.34 Å, none at 5.72 Å and all at 5.85 Å", "energy_meV_per_magnetic_atom": -3.0}, {"order": "parallel spins", "energy_meV_per_magnetic_atom": 0}]}, "structure": {"origin_choice": 2, "cell": {"a": 4.332, "c": 9.834}, "sites": [["Ce", "2c", 0.25, 0.25, 0.2532], ["Pt", "2a", 0.75, 0.25, 0], ["Pt", "2c", 0.25, 0.25, 0.6331], ["Ge", "2b", 0.75, 0.25, 0.5], ["Si", "2c", 0.25, 0.25, 0.8758]], "relaxed_in": "r²SCAN", "starting_structure": "a calculated one from the Open Quantum Materials Database"}, "ground_state": {"method": "r²SCAN", "program": "dft", "energy_above_hull_meV_per_atom": 0}, "notes_on_the_results": {"notes": ["By their coarse meshes of k-points, the list's energies can be several meV off.", "Spins are opposed in all of the Ce–Ce pairs at 4.33 Å and in half at 5.74 Å. The spins form alternating (110) layers, 3.1 Å apart.", "This is the lowest state found from seven collinear starts. The list's distances and energies, per Ce, are from rougher runs with fewer k-points, on the structure relaxed from parallel spins. With the two compared states relaxed and with the full k-points, this state lies 8.1 meV per Ce below parallel spins. The list leaves out further states, from +0.8 up."]}}